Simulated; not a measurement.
{"formula": "K2V3Br8", "space_group": "C2/m", "property": "magnetic ground state among collinear orders", "method": {"name": "r²SCAN+U+rVV10 (U = 1 eV on V)", "program": "dft", "known_error": "On oxides and halides with a U in our tests, it told rightly whether a magnet has a net moment or is an antiferromagnet in 158 of 184, missed measured ordered moments by 0.3 μB on average, and gave an order to 10 of 11 that really have none. Its competing phases and elements may have used any of our builds. Put on one zero, their energies agreed within 0.13 meV per atom in nine of ten, but about one magnetic run in fifty ended in another state."}, "notes": ["The moments are spins alone, and a site's is that within a sphere whose radius is about 0.4 of its atom's shortest bond.", "A label such as V1 counts that element's sites, in the structure's order.", "In our tests on five chlorides and bromides, the gap in r²SCAN with a U was up to 1.5 eV too narrow."], "caution": "Some of these results are doubtful; see the notes after them.", "structure": {"cell": {"a": 15.612, "b": 7.746, "c": 6.791, "beta": 107.12}, "sites": [["K", "4i", 0.2588, 0, 0.8293], ["V", "2a", 0, 0, 0], ["V", "4h", 0, 0.2543, 0.5], ["Br", "4i", 0.0987, 0, 0.3962], ["Br", "4i", 0.3941, 0, 0.5604], ["Br", "8j", 0.0972, 0.2398, 0.8922]], "relaxed_in": "r²SCAN+U+rVV10 (U = 1 eV on V)", "starting_structure": "a calculated one from the Alexandria database"}, "values": {"magnetic_order": "ferrimagnetic", "kind_of_order_is_decided_in_this_method": false, "net_moment_μB_per_formula_unit": 3.0, "magnetisation_T": 0.089, "site_moments_μB": {"V1": 2.58, "V2": [2.58, -2.58]}, "list_of_orders": [{"order": "spins opposed in all of the V2–V2 pairs at 3.84 Å, none of the V1–V2 pairs at 3.94 Å and half at 7.74 Å", "energy_meV_per_magnetic_atom": -0.3}, {"order": "parallel spins", "energy_meV_per_magnetic_atom": 0}, {"order": "spins opposed in none of the V2–V2 pairs at 3.84 Å, none of the V1–V2 pairs at 3.94 Å and all at 7.74 Å", "energy_meV_per_magnetic_atom": 0.0}, {"order": "the ground state's order (spins opposed in all of the V2–V2 pairs at 3.84 Å, half of the V1–V2 pairs at 3.94 Å and half at 7.74 Å)", "energy_meV_per_magnetic_atom": 0.7}]}, "ground_state": {"method": "r²SCAN+U+rVV10", "program": "dft", "energy_above_hull_meV_per_atom": 41}, "notes_on_the_results": {"notes": ["The lowest orders lie so close that the rougher and the final runs rank them differently, so the kind of order isn't decided.", "By their coarse meshes of k-points, the list's energies can be several meV off.", "Spins are opposed in all of the V2–V2 pairs at 3.81 Å and in half of the V1–V2 pairs at 3.93 Å.", "This is the lowest state found from 14 collinear starts. The list's distances and energies, per V, are from rougher runs with fewer k-points, on the structure relaxed from parallel spins. With the two compared states relaxed and with the full k-points, this state lies 0.9 meV per V below parallel spins. The order that is lowest in the list ends 0.6 meV per V above this one. The list leaves out further states, from +0.6 up.", "In its magnetic order, a distortion shifts atoms by up to 0.01 Å, which is averaged out in the structure that is given."]}}